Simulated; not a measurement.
{"formula": "PbWO4", "space_group": "I4_1/a", "property": "band gap", "method": {"name": "HSE06, without phonons or spin–orbit coupling, but for the values that name the coupling", "program": "dft", "known_error": "In our tests on 35 oxides of early transition metals to which it gave over 4 eV, HSE06's gap was always wider than the measured one, mostly an edge of absorption, by 1.0 eV on average."}, "notes": ["HSE06's band edges were sought on its k-mesh, at points where the ground state's bands lie at or near their edges, and where its own levels pointed to a narrower gap. So a place that symmetry doesn't fix is usually taken from those bands, and is only rough.", "The change that spin–orbit coupling makes to the gap is from HSE06 made self-consistent with it.", "Coordinates of k are in the reciprocal axes of the conventional cell."], "values": {"band_gap_eV": 4.43, "gap_type": "indirect", "valence_top_at": "near k = (0.34, 0.4, 0)", "conduction_bottom_at": "near k = (0.48, 0.02, 0)", "least_direct_gap_eV": 4.55, "least_direct_gap_at": "near k = (0.46, 0.01, 0)", "band_gap_with_spin_orbit_eV": 4.17, "least_direct_gap_with_spin_orbit_eV": 4.29}, "measured": ["The measured optical gap is about 4.3 eV, the position of a strong exciton doublet, at 6 K, from reflection spectra, on a single crystal, taken here to be of the form with space group I4_1/a (Itoh and Fujita, Physical Review B, 2000).", "A measured optical gap includes the effect of vibrations, which usually narrow it, by as much as 1 eV in the widest gaps. The exciton's binding lowers it too, and only some calculations include that. It can lie above a calculated one where the gap is indirect or forbidden, or where it is read from a Tauc plot, which depends on the kind of transition that is assumed.", "Measured: band gap 4.7 eV (thermoluminescence and photocurrent).", "Measured: band gap 3.9 eV (scheelite).", "Measured: optical gap 4.3 eV (exciton peak from polarized reflectivity)."], "structure": {"origin_choice": 2, "cell": {"a": 5.481, "c": 12.03}, "sites": [["Pb", "4a", 0, 0.25, 0.125], ["W", "4b", 0, 0.25, 0.625], ["O", "16f", 0.1412, 0.0182, 0.7073]], "relaxed_in": "r²SCAN", "starting_structure": "a measured one from the Crystallography Open Database"}, "ground_state": {"method": "r²SCAN", "program": "dft", "energy_above_hull_meV_per_atom": 0, "band_gap_eV": 3.66, "band_gap_with_spin_orbit_eV": 3.41, "magnetic_order": "none"}, "run_times": {"this_property": ["HSE06 single point with band energies, 2 runs (12 atoms): 9 s (3×3×3 k-mesh, bands at 3 k-points) and 11 s (32 k-points, bands at 5 k-points) on 16 vCPUs (AMD EPYC).", "HSE06+SOC single point with band energies (12 atoms, 3×3×3 k-mesh, bands at 3 k-points): 83 s on 16 vCPUs (Intel Xeon).", "Together these used 27 vCPU-minutes."]}}